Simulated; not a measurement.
{"formula": "Ag7Au3Sn", "space_group": "P3m1", "property": "relaxed structure and formation energy", "method": {"name": "r²SCAN", "program": "dft", "known_error": "On alloys and other crystals with few anions or none in our tests, it missed measured formation enthalpies by 0.05 eV per atom and volumes by 1.5% on average. Its competing phases and elements may have used any of our builds. Put on one zero, their energies agreed within 0.13 meV per atom in nine of ten, but about one magnetic run in fifty ended in another state."}, "notes": ["A learned potential took the relaxation's first steps, and DFT finished it. No distortion of lower symmetry was looked for, except any that an order of spins or orbitals brings, so the crystal may be unstable against one.", "The values with spin–orbit coupling rest on a further run, with no atom moved. All the others leave it out.", "The hull is built from a list of measured and predicted phases of these elements, in the same method. Most of those were relaxed by a learned potential and then loosely by DFT, which in a few left the potential's cell as it was.", "In our tests the cohesive energies of 22 transition metals missed by 0.4 eV per atom on average, and a compound carries its elements' errors in proportion.", "The states at the Fermi level are averaged over about 0.1 eV.", "A label such as Ag1 counts that element's sites, in the structure's order.", "The formation energy is relative to fcc Ag, fcc Au and grey Sn.", "Our list of phases has no other structure of this formula, so none was compared.", "r²SCAN puts grey tin, the reference for Sn, about 0.1 eV per atom too far below white tin, the metal (against the real difference in Mehl et al., arXiv:2010.07168). So a metal's formation energy can be about 0.1 eV too high for each Sn atom, as our fit to measured intermetallics also finds, with a wide scatter. That changes its energy above the hull only where elemental Sn is a competing phase."], "structure": {"cell": {"a": 5.804, "c": 7.092}, "sites": [["Ag", "1a", 0, 0, 0], ["Ag", "3d", 0.5032, 0.4968, 0.0039], ["Ag", "3d", 0.8317, 0.1683, 0.6641], ["Au", "3d", 0.1649, 0.8351, 0.3283], ["Sn", "1b", "1/3", "2/3", 0.6554]], "relaxed_in": "r²SCAN", "before_relaxation": {"source": "a calculated one from the Alexandria database", "space_group": "P3m1", "cell": {"a": 5.825, "c": 7.278}, "sites": [["Ag", "1a", 0, 0, 0], ["Ag", "3d", 0.502, 0.498, 0.0055], ["Ag", "3d", 0.8322, 0.1678, 0.6653], ["Au", "3d", 0.1654, 0.8346, 0.329], ["Sn", "1b", "1/3", "2/3", 0.6573]]}}, "values": {"formation_energy_eV_per_atom": 0.031, "energy_above_hull_meV_per_atom": 99, "cohesive_energy_eV_per_atom": 3.03, "band_gap_eV": 0.0, "states_at_fermi_level_per_eV_per_atom": 0.26, "unenhanced_sommerfeld_coefficient_mJ_per_K2_per_mol_of_atoms": 0.61, "density_g_per_cm3": 11.76, "volume_Å3_per_atom": 18.81, "magnetic_order": "none", "formation_energy_with_spin_orbit_eV_per_atom": 0.033, "band_gap_with_spin_orbit_eV": 0.0, "states_at_fermi_level_with_spin_orbit_per_eV_per_atom": 0.26, "dimensions_of_bonding": 3, "is_polar": true, "nearest_neighbours_Å": {"Ag–Ag": 2.85, "Ag–Au": 2.86, "Au–Sn": 2.87}, "neighbours": {"Ag1": "3 Au at 2.86 Å and 9 Ag (6 at 2.90 and 3 at 2.92 Å) [cuboctahedron]", "Ag2": "8 Ag at 2.85 to 2.96 Å, 2 Au at 2.86 Å and 1 Sn at 3.00 Å", "Ag3": "7 Ag (2 at 2.87, 3 at 2.92 and 2 at 2.93 Å), 2 Sn at 2.90 Å and 2 Au at 2.91 Å", "Au": "5 Ag (3 at 2.86 and 2 at 2.91 Å), 4 Au (2 at 2.87 and 2 at 2.93 Å) and 1 Sn at 2.87 Å", "Sn": "3 Au at 2.87 Å and 9 Ag (6 at 2.90 and 3 at 3.00 Å) [cuboctahedron]"}, "lowest_mixture_of_other_formulas": [{"formula": "Ag3Au", "space_group": "Pm-3m", "share_of_atoms": 0.849, "formation_energy_eV_per_atom": -0.059, "structure_is_from": "the Materials Project"}, {"formula": "Au2Sn3", "space_group": "Pnma", "share_of_atoms": 0.151, "formation_energy_eV_per_atom": -0.115, "structure_is_from": "our own calculations"}], "energy_above_that_mixture_meV_per_atom": 99}, "notes_on_the_results": {"notes": ["No lower state came from starting with parallel spins."]}, "run_times": {"relaxation_and_ground_state": ["The learned potential PET-MAD, first guess at the structure, which DFT may not use (11 atoms): 11 s on 4 vCPUs (Intel Xeon).", "r²SCAN single point, 5 runs (11 atoms): from 20 s (144 k-points, light settings) to 38 s (525 k-points) on 4 vCPUs (Intel Xeon), summing to 2.4 min.", "r²SCAN relaxation (11 atoms, 243 k-points, 5 steps): 17 s on 16 vCPUs (Intel Xeon).", "r²SCAN single point with band energies (11 atoms, 288 k-points, bands at 131 k-points): 21 s on 16 vCPUs (Intel Xeon).", "r²SCAN single point with density of states (11 atoms, 100 k-points, 800-point k-mesh for the density of states): 10 s on 16 vCPUs (Intel Xeon).", "r²SCAN+SOC single point with density of states (11 atoms, 100 k-points, 800-point k-mesh for the density of states): 47 s on 16 vCPUs (Intel Xeon).", "Together these used 36 vCPU-minutes."]}}